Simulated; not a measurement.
{"formula": "Ca2SiSe4", "space_group": "Pnma", "property": "orbital make-up of the electronic states", "method": {"name": "r²SCAN+rVV10, with Löwdin's projections of the states", "program": "our DFT code", "known_error": "In our tests on 61 crystals, our DFT code and VASP agreed within 0.05 eV on a centre and 1 point on a share nine times in ten, but another choice of orbitals often changes a share by 10 to 60% of itself, and typically moves a centre by 0.1 eV, or by 0.3 for an early metal's d and 0.7 for a metal's p."}, "notes": ["Our DFT code projects the states on free atoms' orbitals, made orthogonal by Löwdin's method, and our own script averages over energy, so counts and shares are approximate.", "A shell's centre is the mean energy of the middle 80% of its filled states, over all its element's atoms, and its marks are the means around their 10% and 90% points. Its count includes its share of the bonds, so a formally empty shell has one too.", "Energies are from the valence-band top, and states are counted down to −17 eV. A shell may have gaps between its marks, so its centre is a mean and needn't be a level. Weight in a distant band can pull a mark far out, and the centre too.", "The shares of the highest filled and the lowest empty state are means over any states that are degenerate with them. Those within 0.3 eV can differ, since a flatter band nearby can outweigh that state.", "The rest of the states lies in shells that aren't named, such as most elements' outer s, or in no orbital, as between the atoms. Most metals' empty p shells aren't projected on, so their neighbours' counts and shares take in part of that weight.", "The empty d shell of Ca is projected on for the shares, and not for the counts.", "The d shell of Ca is wide enough to take in part of the neighbours' states, so its weight in the filled states can be too high.", "These states are calculated without spin–orbit coupling, which would split Se 4p.", "The remaining notes are on the crystal's structure and ground state.", "The gap in r²SCAN+rVV10 is typically 20 to 30% too narrow, by our tests."], "caution": "The crystal's structure or ground state is in some doubt; see the notes after the results.", "values": {"filled_shells": {"Si 3p": {"electrons_per_atom": 2.3, "centre_eV": null, "lower_mark_eV": null, "upper_mark_eV": -2.8}, "Se 4p": {"electrons_per_atom": 5.0, "centre_eV": -1.59, "lower_mark_eV": -4.0, "upper_mark_eV": -0.4}}, "shares_within_0.3_eV_of_the_valence_band_top_percent": {"Se 4p": 94, "Ca 3d": 5, "the rest": 2}, "shares_within_0.3_eV_of_the_conduction_band_bottom_percent": {"Ca 3d": 38, "Se 4p": 24, "Si 3p": 1, "the rest": 37}, "shares_of_the_highest_filled_state_percent": {"Se 4p": 98, "Ca 3d": 1, "the rest": 1}, "shares_of_the_lowest_empty_state_percent": {"Ca 3d": 40, "Se 4p": 22, "Si 3p": 2, "the rest": 37}}, "structure": {"cell": {"a": 14.038, "b": 8.527, "c": 6.521}, "sites": [["Ca", "4a", 0, 0, 0], ["Ca", "4c", 0.2275, 0.25, 0.4767], ["Si", "4c", 0.4074, 0.25, 0.9005], ["Se", "4c", 0.0586, 0.25, 0.7297], ["Se", "4c", 0.4085, 0.25, 0.2464], ["Se", "8d", 0.1702, 0.5399, 0.2606]], "relaxed_in": "r²SCAN+rVV10", "starting_structure": "a calculated one from the Materials Project"}, "ground_state": {"method": "r²SCAN+rVV10", "program": "our DFT code", "energy_above_hull_meV_per_atom": 8, "magnetic_order": "none"}, "notes_on_the_results": {"notes": ["Part of Si 3p lies far down, among the s bands, which pull its lower mark down to −12.0 eV, and can pull its centre too, which comes out at −5.59 eV, so neither is given as a value.", "The remaining notes are on the crystal's structure and ground state.", "Learned potentials relaxed some other structures of this formula and put them higher, and DFT didn't calculate them, so one may still be lower."]}, "run_times": {"this_property": ["Our DFT code, r²SCAN+rVV10 single point with density of states, 2 runs (28 atoms, 36 k-points, 252-point k-mesh for the density of states): 78 to 90 s each on 16 vCPUs (AMD EPYC).", "Of these, the runs added for the analysis of the shells (methods run: r²SCAN+rVV10) used 24 vCPU-minutes.", "Of these, the runs added for the analysis of the band edges (methods run: r²SCAN+rVV10) used 21 vCPU-minutes.", "A calculation may also rest on runs that weren't added for it."]}}